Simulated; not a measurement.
{"step": "CHCCHCO* → CHCCHC* + O*", "face": "Rh(111)", "about": "Part of a network of reactions for the thermal atomic layer deposition of Rh on itself. The slab was cut from the crystal at rev-vdW-DF2's lattice (a = 3.811 Å), and is 6.6 Å thick, with its lowest 50% of atoms held. In rev-vdW-DF2's tests of this slab with Cl, CO and an adatom, a finer k-mesh than the energies' moved an energy of adsorption by up to 0.01 eV (0.6%), a wider cell (where the site was the same) by 0.04 eV (2.1%), and more held layers by 0.06 eV (3.0%), where the percentages are of those energies' mean size. The clean slab has no moment in rev-vdW-DF2, but r²SCAN+rVV10 has a magnetic state that is 3 meV an atom lower, which isn't used.", "method": "Plane-wave PAW DFT in our DFT code. rev-vdW-DF2 made the structures and vibrations, from starts that learned potentials proposed, and r²SCAN+rVV10, optB88-vdW and RPBE are single points on those structures. optB88-vdW is close kin to rev-vdW-DF2, so their agreement shows little, and RPBE has no dispersion, so it binds large fragments too weakly. A star marks what is adsorbed. Each fragment is alone in its cell on a clean face, where a film that grows is crowded and rough. Energies are electronic, with no zero-point energy unless they say so. The slab is Rh64, with its lowest 32 atoms held, in a cell of 1.01 nm² by 22.5 Å, with a dipole correction. Its k-mesh is 2×2 shifted for structures and 3×3 shifted for energies, which are extrapolated from a Gaussian smearing of 0.2 eV. Each energy had a search for lower electronic states. rev-vdW-DF2's also tested for a magnet, and the other methods have spin only where it found one. Wavenumbers are with the slab held still, so by the reduced mass the stretch of a bond to one of its atoms is too low, by up to about half where that atom is much the lighter. Reactants and products are each at their lowest found, and apart, from runs that aren't among those timed here. Free molecules and solids were relaxed in rev-vdW-DF2 too, in cells and meshes of their own, and each method has one cutoff for them and the slab. Atoms count as bonded within 1.22 times the sum of their covalent radii plus 0.1 Å, and hollows of different stacking aren't told apart.", "search": "The learned potential PET-MAD began 18 scans and 40 guesses with the bonds half made, and refined the lowest, which it also tried at 24 other places. Another learned potential climbed from 32 copies of the lowest tops. DFT tried 2 of the lowest paths, and a lower one may exist. Moves between sites and conformers are taken to be faster than the step. One calculator jumped between all these structures, which is the likely cause of any warning on its trajectory's energy.", "known_errors": ["Against 15 barriers of small molecules on Ru, Rh, Ir and NiAl, derived from measurements (three are those of functionals that match molecular beams, one of them RPBE), the mean absolute error was 0.41 eV (46% of the mean size) in rev-vdW-DF2, 0.50 (55%) in r²SCAN+rVV10, 0.35 (39%) in optB88-vdW and 0.16 (18%) in RPBE. On average rev-vdW-DF2 put the 7 from the gas 0.56 eV (77%) too low, the 5 splittings on the surface 0.29 eV (31%) too low and the 3 recombinations 0.28 eV (22%) too high. In rev-vdW-DF2, 29 differences between them of over 0.2 eV (0.87 on average) were 58% off, and 86% had the right sign. So rev-vdW-DF2 missed our pass mark (0.2 eV and 25%, with differences under 50% off and 85% right in sign). RPBE met it. Trends between faces are barely tested. No measured case had a halogen, a precursor or a large ligand, or was on Mo or a silicide.", "A random 162 steps were searched again on PET-MAD alone, about three times as hard and from another seed. In rev-vdW-DF2 its top was over 0.1 eV lower (about 14% of a typical barrier) in 24, and that much higher in 11. Only 10 of the lower ones were converged saddles that lead to the products, and those were at most 0.5 eV lower.", "As a test of the program alone, VASP made r²SCAN+rVV10 single points on the same structures for 1099 steps of smaller fragments without spin. Its barriers differed from our DFT code's by a mean 0.004 eV (0.6% of their mean size), and by at most 0.03."], "outcome": "The top is a saddle that was converged on DFT's forces, with a negative curvature along its mode. DFT relaxations from its two sides gave the structures before and after it. Those could stop at 0.05 eV/Å, so either may be a shelf and no true minimum.", "top_above_the_reactants_eV": {"rev-vdW-DF2": 1.66, "r²SCAN+rVV10": 1.73, "optB88-vdW": 1.71, "RPBE": 1.76, "range": "0.10 eV, 6% of their mean size (0.07 eV without RPBE)"}, "top_above_the_free_molecule_eV": {"rev-vdW-DF2": -2.46, "r²SCAN+rVV10": -2.9, "optB88-vdW": -2.19, "RPBE": -0.84, "range": "2.06 eV, 98% of their mean size (0.71 eV without RPBE)", "signs": "agree"}, "reaction_energy_eV": {"rev-vdW-DF2": 0.13, "r²SCAN+rVV10": 0.03, "optB88-vdW": 0.17, "RPBE": 0.24, "range": "0.21 eV, 147% of their mean size (0.14 eV without RPBE)", "signs": "too near zero to tell"}, "rates": {"about": "By transition-state theory, at kT/h over the highest in free energy of the top and the two sides, with no tunnelling, diffusion or count of equivalent paths. Where two fragments meet, a constant is per site, and is to be multiplied by both coverages. The adsorbate's atoms vibrate harmonically on a rigid slab, with imaginary modes and those under 50 cm⁻¹ raised to that, which understates the entropy of what is loosely bound.", "°C": [200, 300, 400], "forward": {"rev-vdW-DF2_zero_point_change_to_the_top_eV": -0.05, "rev-vdW-DF2_prefactor_over_the_top_at_300_°C_per_s": "5.4e+12", "log10_rate_constant_per_s": {"rev-vdW-DF2": [-4.5, -1.5, 0.7], "r²SCAN+rVV10": [-5.2, -2.0, 0.2], "optB88-vdW": [-5.0, -1.9, 0.3], "RPBE": [-5.5, -2.3, 0.0], "range": [1.0, 0.8, 0.7], "range_without_RPBE": [0.7, 0.5, 0.5]}}, "backward": {"rev-vdW-DF2_zero_point_change_to_the_top_eV": -0.03, "rev-vdW-DF2_prefactor_over_the_top_at_300_°C_per_s": "9.4e+12", "log10_rate_constant_per_s": {"rev-vdW-DF2": [-3.1, -0.3, 1.7], "r²SCAN+rVV10": [-4.9, -1.7, 0.5], "optB88-vdW": [-3.1, -0.3, 1.7], "RPBE": [-2.9, -0.1, 1.8], "range": [2.0, 1.6, 1.3], "range_without_RPBE": [1.8, 1.4, 1.2]}}, "from_the_gas": {"about": "Of an ideal gas that is trapped at every collision, and then either leaves or takes this step, on 15 sites a nm².", "collisions_per_site_and_s_at_10_Pa": [9900.0, 9000.0, 8300.0], "log10_chance_per_collision": {"rev-vdW-DF2": [0.0, 0.0, 0.0], "r²SCAN+rVV10": [0.0, 0.0, 0.0], "optB88-vdW": [0.0, 0.0, 0.0], "RPBE": [0.0, -0.1, -0.7], "range": [0.0, 0.1, 0.7], "range_without_RPBE": [0.0, 0.0, 0.0]}}}, "in_rev-vdW-DF2": {"apart": {"CHCCHCO*": "C to 2 Rh (×2); C to 3 Rh; C to 1 Rh; O to 1 Rh", "CHCCHC*": "C to 3 Rh; C to 1 Rh; C to 2 Rh (×2)", "O*": "O to 3 Rh"}, "along_the_path": {"before": {"eV_against_the_top_on_the_structures_mesh": -1.58, "parting_C6–O7_Å": 1.28, "bonded": "C to 3 Rh (×2); C to 2 Rh; C to 1 Rh; O to 1 Rh"}, "top": {"eV_against_the_top_on_the_structures_mesh": 0.0, "parting_C6–O7_Å": 1.93, "bonded": "C to 2 Rh (×2); C to 1 Rh; C to 3 Rh; O to 2 Rh"}, "after": {"eV_against_the_top_on_the_structures_mesh": -1.2, "parting_C6–O7_Å": 2.93, "bonded": "C to 2 Rh (×2); C to 1 Rh; C to 3 Rh; O to 3 Rh"}}, "at_the_top": {"bonds_to_the_slab_Å": {"C1–Rh(s)": [2.02, 2.18], "C3–Rh(s)": [2.06, 2.11], "C4–Rh(s)": [2.23], "C6–Rh(s)": [1.92, 1.99, 2.21], "O7–Rh(s)": [1.99, 2.07]}, "own_bonds_Å": {"C1–H2": 1.09, "C1–C3": 1.38, "C3–C4": 1.42, "C4–H5": 1.09, "C4–C6": 1.44}, "bader_charge_e": -1.02, "bader_charges_e": {"C1": -0.18, "H2": 0.1, "C3": -0.23, "C4": 0.01, "H5": 0.1, "C6": -0.14, "O7": -0.68}, "work_function_eV": {"clean": 5.43, "with_it": 5.02}, "d_band_centre_of_the_bonded_atoms_when_clean_eV": -1.77, "largest_move_of_a_slab_atom_Å": 0.15, "wavenumbers_cm-1": "440i 188 255 278 295 363 378 443 468 498 552 606 712 791 931 989 1128 1234 1481 3048 3053", "structure_Å": "C1 0.00 0.00 1.72; H2 0.63 0.29 2.56; C3 -1.38 0.00 1.67; C4 -2.65 -0.43 2.14; H5 -2.79 -1.10 2.99; C6 -3.71 -0.03 1.24; O7 -5.59 0.12 1.64; Rh(s) -0.82 1.28 0.15; Rh(s) 0.56 -1.10 0.11; Rh(s) -2.18 -1.14 0.08; Rh(s) -4.94 -1.13 0.12; Rh(s) -3.53 1.40 -0.02; Rh(s) -6.22 1.28 0.14"}}, "notes": ["No barrier was sought between the gas and its adsorbed state."], "run_times": ["a search for a fragment's poses with the learned potential PET-MAD (71 atoms): 448 s on 16 vCPUs (AMD EPYC).", "a search for a step's saddles with the learned potential PET-MAD (71 atoms): 978 s on 16 vCPUs (Intel Xeon).", "rev-vdW-DF2 search for a saddle and its ends in our DFT code, with the learned potential PET-MAD choosing the steps (71 atoms): 520 s on 16 vCPUs (AMD EPYC).", "rev-vdW-DF2 relaxation of a slab in our DFT code (64 atoms): 27 s on 16 vCPUs (AMD EPYC).", "rev-vdW-DF2 single point on a slab in our DFT code, with a search for lower electronic states, 3 runs (64 to 71 atoms): 21 to 254 s each on 16 vCPUs (AMD EPYC).", "r²SCAN+rVV10 single point on a slab in our DFT code, with a search for lower electronic states, 2 runs (64 to 71 atoms): 103 to 176 s each on 16 vCPUs (AMD EPYC).", "optB88-vdW single point on a slab in our DFT code, with a search for lower electronic states, 2 runs (64 to 71 atoms): 43 to 107 s each on 16 vCPUs (AMD EPYC, Intel Xeon).", "RPBE single point on a slab in our DFT code, with a search for lower electronic states, 2 runs (64 to 71 atoms): 26 to 43 s each on 16 vCPUs (AMD EPYC).", "searches for saddles and their ends with a learned potential, and not DFT (71 atoms): 12 s on one shared H100.", "rev-vdW-DF2 force constants of an adsorbate by finite differences in our DFT code, 2 runs (71 atoms): 229 to 296 s each on 16 vCPUs (AMD EPYC)."]}